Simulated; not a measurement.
{"formula": "Ba3ScMo2O9", "space_group": "Cm", "property": "refractive index and optical absorption", "method": {"name": "r²SCAN+U by independent particles, moved to HSE06's gap, without excitons, local fields, phonons or spin–orbit coupling", "program": "dft", "known_error": "We have no test on magnets, and in our tests on 54 other crystals with direct gaps over 1.2 eV, it missed the refractive index measured below the gap by 3% on average."}, "notes": ["In a magnet one shift for all transitions is crude, and those within an ion's own shell, which colour many such crystals, are missing.", "The onsets share the error of HSE06's gap. In our one test on a magnet of a 4d or 5d metal HSE06's gap was about 2 eV wider than the measured one, and in 44 magnetic insulators of 3d metals it missed by 0.7 eV on average.", "The remaining notes are on the crystal's structure and ground state.", "The gap in r²SCAN+U may be too narrow, but a U on Mo or W can also open a gap in a crystal that is really a metal.", "r²SCAN+U can choose the wrong magnetic order, or give one to a crystal that really has none.", "With a U, an order of the d orbitals can distort a crystal far more than it really does."], "caution": "Some of these results are doubtful; see the notes after them.", "values": {"refractive_index_at_long_wavelengths": 2.51, "electronic_permittivity": 6.32, "refractive_index_at_589_nm": 1.45, "refractive_index_at_589_nm_by_polarisation": {"along b": 1.15, "at 35° from c": 1.55, "at 35° from a": 1.91}, "birefringence_at_long_wavelengths": 0.096, "birefringence_at_589_nm": 0.755, "abbe_number": null, "onset_of_direct_absorption_at_1_per_μm_eV": 1.71, "onset_above_band_gap_eV": 0.32, "onset_of_direct_absorption_at_10_per_μm_eV": 1.78, "direct_absorption_at_589_nm_per_μm": 29, "efficiency_of_an_ideal_solar_cell_0.5_μm_thick_by_direct_absorption_percent": 21.8}, "structure": {"cell": {"a": 10.034, "b": 5.789, "c": 7.092, "beta": 90.03}, "sites": [["Ba", "2a", 0, 0, 0], ["Ba", "2a", 0.3306, 0, 0.6601], ["Ba", "2a", 0.6644, 0, 0.3325], ["Sc", "2a", 0.0009, 0, 0.4943], ["Mo", "2a", 0.3314, 0, 0.1648], ["Mo", "2a", 0.6648, 0, 0.8311], ["O", "2a", 0.1649, 0, 0.3297], ["O", "2a", 0.51, 0, 0.9935], ["O", "2a", 0.8202, 0, 0.676], ["O", "4b", 0.0809, 0.2576, 0.6723], ["O", "4b", 0.2501, 0.2488, 0.9956], ["O", "4b", 0.4104, 0.2441, 0.3261]], "relaxed_in": "r²SCAN+U (U = 2.7 eV on Mo)", "starting_structure": "a calculated one from the Alexandria database"}, "ground_state": {"method": "r²SCAN+U", "program": "dft", "energy_above_hull_meV_per_atom": 0, "magnetic_order": "antiferromagnetic"}, "notes_on_the_results": {"notes": ["Those differ slightly, which adds to the error of any difference between the runs, and can by itself fail a check.", "Every transition is moved up by 0.34 eV, which makes the least direct gap 1.54 eV, as in HSE06. The band gap in HSE06 is 1.38 eV, and without phonons nothing is absorbed between the two.", "The transition across r²SCAN+U's least direct gap is forbidden or nearly so: its Kane energy 2|p|²/m is under 0.01 eV. The first transition at that point whose mean Kane energy is 1 eV or more lies 2.84 eV higher.", "The polarisations' onsets lie close together: their spread, from where one reaches 1 per μm to where all do, is 0.07 eV.", "Up to 9 eV, the mean ε₂, smoothed by 0.1 eV, has 5 peaks, of which the lowest in energy and the most prominent are 8.6 at 1.9 eV, 2.9 at 2.6 eV, 4.1 at 4.5 eV and 6.0 at 8.4 eV.", "Light of 589 nm lies above the direct gap, so the index there is the real part of a complex one, which we haven't tested and which can change fast with the wavelength. The mean index doesn't rise from 656 nm to 486, where it is 3.04 and 2.55, so it has no Abbe number.", "Sunlight (AM1.5G) offers 33.5 mA/cm² above the band gap of 1.38 eV, of which a film 500 nm thick on a mirror, with no reflection at its front, absorbs 22.0 by direct transitions. With only the radiative loss of a perfect absorber with that gap, a film's efficiency would be 21.8%.", "HSE06 can hold up moments and open a false gap in a compound of a 4d or 5d metal that is really a metal, as many ruthenates and molybdates are.", "The remaining notes are on the crystal's structure and ground state.", "The crystal's relaxation began in space group P-3m1 with 15 atoms in the primitive cell, and didn't keep that symmetry."]}, "run_times": {"this_property": ["HSE06 single point with band energies (30 atoms, 18 k-points, bands at 9 k-points, spin-polarised): 24 min on 16 vCPUs (AMD EPYC).", "PBEsol+U single point, 2 runs (30 atoms, 8 k-points, spin-polarised): 14 to 17 s each on 4 vCPUs (AMD EPYC).", "PBEsol+U search for the lowest filling of the orbitals (30 atoms, 8 k-points, spin-polarised, light settings): 1.9 min on 4 vCPUs (AMD EPYC).", "HSE06 single point with band energies (30 atoms, 18 k-points, bands at 9 k-points, spin-polarised): 2.3 min on 16 vCPUs (AMD EPYC).", "r²SCAN+U single point with independent-particle optics (30 atoms, 96 k-points, 272 bands, k·p interpolation between the k-points, spin-polarised): 4.3 min on 16 vCPUs (AMD EPYC).", "r²SCAN+U single point with independent-particle optics (30 atoms, 96 k-points, 1 k-point for the optics, 99 empty bands, spin-polarised): 2.8 min on 16 vCPUs (AMD EPYC).", "Together these used 9.1 vCPU-hours."]}}